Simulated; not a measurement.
{"formula": "K3AlAs2", "space_group": "P-1", "property": "point defect", "of": {"defect": "interstitial H"}, "method": {"name": "DD-RSH-CAM supercell at one k-point, with the atoms held where r²SCAN+rVV10 left them after a search in PBEsol, and corrected for its size", "program": "VASP 6.6.1, with our DFT code for the band gap and the permittivities, and pydefect 0.10.1 for the correction", "known_error": "Hydrogen's levels were 0.13 eV from measured ones on average in eight semiconductors."}, "notes": ["Charges from +1 to −1 were calculated, in a supercell of 96 atoms whose images lie 12.6 Å apart. There, at one mean-value k-point, away from Γ, VASP relaxed twelve defect structures with PBEsol, and then, with r²SCAN+rVV10, the best at each charge that the defect held. A relaxation stops, often at its first step in the second functional, once it is predicted to gain under 4 meV more in the first or 8 meV in the second, and that gain is counted. One that runs out of steps may have up to 50 meV left. The size correction (after Kumagai and Oba) uses a static permittivity of 9.0 to 13.5 by axis.", "Only its likeliest places were calculated, so a lower one may have been missed. Only the nearest neighbours are listed, so longer bonds may be left out."], "caution": "Some of these results are doubtful; see the notes after them.", "values": {"host_band_gap_eV": 1.61, "stable_charges": null, "transition_levels": [{"charges": "+1/-1", "above_valence_band_eV": null, "below_conduction_band_eV": null}]}, "structure": {"cell": {"a": 8.983, "b": 12.05, "c": 15.443, "alpha": 96.96, "beta": 106.77, "gamma": 108}, "sites": [["K", "2i", 0.0122, 0.2611, 0.317], ["K", "2i", 0.0182, 0.101, 0.6941], ["K", "2i", 0.0698, 0.3923, 0.5897], ["K", "2i", 0.1531, 0.5812, 0.9757], ["K", "2i", 0.1701, 0.0747, 0.1562], ["K", "2i", 0.2157, 0.5809, 0.257], ["K", "2i", 0.3061, 0.8743, 0.9796], ["K", "2i", 0.3323, 0.7443, 0.6179], ["K", "2i", 0.3847, 0.3994, 0.8519], ["K", "2i", 0.3994, 0.8793, 0.4155], ["K", "2i", 0.4198, 0.0698, 0.7543], ["K", "2i", 0.4643, 0.4178, 0.3086], ["Al", "2i", 0.0867, 0.2318, 0.9468], ["Al", "2i", 0.1683, 0.1109, 0.5098], ["Al", "2i", 0.4173, 0.3559, 0.5088], ["Al", "2i", 0.4287, 0.2815, 0.0771], ["As", "2i", 0.1337, 0.9061, 0.54], ["As", "2i", 0.172, 0.7942, 0.1586], ["As", "2i", 0.2269, 0.373, 0.0948], ["As", "2i", 0.2775, 0.1284, 0.9315], ["As", "2i", 0.2852, 0.5112, 0.4614], ["As", "2i", 0.3023, 0.6635, 0.8147], ["As", "2i", 0.3071, 0.1582, 0.3916], ["As", "2i", 0.3661, 0.2797, 0.646]], "relaxed_in": "r²SCAN+rVV10", "starting_structure": "a measured one from the Crystallography Open Database"}, "ground_state": {"method": "r²SCAN+rVV10", "program": "our DFT code", "energy_above_hull_meV_per_atom": 0, "magnetic_order": "none"}, "notes_on_the_results": {"notes": ["VASP then ran DD-RSH-CAM on two of the defect's structures and on the perfect cell, with the atoms held. Those are the states that were stable in r²SCAN or might become so, and the hybrid hasn't tested any other charge. The valence-band top is the perfect cell's highest level, moved by r²SCAN's step from its k-point to the true top, and the gap of 1.6 eV is DD-RSH-CAM's by our DFT code. DD-RSH-CAM's share of exact exchange falls from 100% at short range to 18% at long range, which is the inverse of the crystal's electronic permittivity, and is half way between at 0.4 Å.", "As the Fermi level rises through the gap, the defect's charge seems to go from +1 to −1. (+1/−1) isn't settled: at a charge of 0, the search for a trapped hole found only one that has at most a quarter of its orbital on any one atom, and whose depth this method can't give. Such a carrier can still be a small polaron that one atom shares with its neighbours. By r²SCAN or r²SCAN+rVV10, with the self-interaction taken out, most that we examined had over two thirds of their orbital on seven atoms. Whatever that state's energy, the charges +1 and −1 cross 0.76 eV above the valence-band top and 0.85 eV below the conduction-band bottom, so the acceptor level is at least that deep. The charge of +1 may not be stable at all, since the state at a charge of 0 may lie lower.", "Counting from the valence-band top, the study from r²SCAN+rVV10's energies, in HSE06's gap of 1.2 eV, has (+1/−1) unsettled at 0.38 eV.", "At a charge of +1, it has 1 As at 1.55 Å. At a charge of −1, it has 1 Al at 1.70 Å and 1 K at 2.49 Å.", "Another form of this crystal is 3 meV per atom lower, so this one may be unstable to a distortion that this supercell can't hold.", "The remaining notes are on the crystal's structure and ground state.", "At its size, the gap in r²SCAN+rVV10 is typically 20 to 40% too narrow, by our tests, and can be under half the real one."]}, "run_times": {"this_property": ["Our DFT code, r²SCAN DFPT permittivity and Born charges with their ground state (48 atoms, 18 k-points, further k-points of its own for the field's response): 18 min on 16 vCPUs (Intel Xeon).", "Our DFT code, RPA@r²SCAN dielectric matrix at one q-point with its ground state (48 atoms, 1 k-point, 6,178 empty bands, 100 eV screening cutoff): 13 min on 16 vCPUs (Intel Xeon).", "Our DFT code, DD-RSH-CAM single point (48 atoms, 4 k-points): 12 min on 32 vCPUs (AMD EPYC).", "Our DFT code, r²SCAN single point, 2 runs (48 atoms): 19 s (8 k-points) and 29 s (30 k-points) on 16 vCPUs.", "Our DFT code, r²SCAN single point with band energies, 3 runs (48 atoms, 18 k-points): from 20 s (bands at 7 k-points) to 2.4 min (bands at 94 k-points) on 16 vCPUs, summing to 3.6 min.", "Our DFT code, HSE06 single point (48 atoms, 4 k-points): 14 min on 32 vCPUs (Intel Xeon).", "Our DFT code, r²SCAN DFPT Γ-point phonons, permittivity and Born charges with their ground state (48 atoms, 18 k-points, further k-points of its own for the field's response): 93 min on 16 vCPUs (Intel Xeon).", "pydefect, finite-size charge corrections, 19 runs: 2 to 3 s each on 4 vCPUs (AMD EPYC), summing to 47 s.", "Its runs, timed or not, include those on the perfect crystal, and the semilocal search for the defect's structures."]}}